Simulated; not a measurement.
{"step": "CH3CH(CH3)O* → CH3C(CH3)O* + H*", "face": "Co(0001)", "about": "Part of a network of reactions for the thermal atomic layer deposition of Co on itself. The slab was cut from the crystal at rev-vdW-DF2's lattice (a = 2.478, c = 4.003 Å), and is 6.0 Å thick, with its lowest 50% of atoms held. It's a magnet in rev-vdW-DF2, with up to 1.7 μB on an atom, and the learned potentials that proposed its structures take no spin. In rev-vdW-DF2's tests of this slab with Cl, CO and an adatom, a finer k-mesh than the energies' moved an energy of adsorption by up to 0.02 eV (1.2%), a wider cell (where the site was the same) by 0.01 eV (0.7%), and more held layers by 0.02 eV (0.9%), where the percentages are of those energies' mean size. r²SCAN+rVV10 makes the clean slab a stronger magnet than rev-vdW-DF2 does (1.80 μB an atom against 1.67), and can stand apart on it: counted from CH₄ and H₂, it puts a C atom 0.67 eV higher, against at most 0.13 on the pure metals without spin.", "method": "Plane-wave PAW DFT in our DFT code. rev-vdW-DF2 made the structures and vibrations, from starts that learned potentials proposed, and r²SCAN+rVV10, optB88-vdW and RPBE are single points on those structures. optB88-vdW is close kin to rev-vdW-DF2, so their agreement shows little, and RPBE has no dispersion, so it binds large fragments too weakly. A star marks what is adsorbed. Each fragment is alone in its cell on a clean face, where a film that grows is crowded and rough. Energies are electronic, with no zero-point energy unless they say so. The slab is Co64, with its lowest 32 atoms held, in a cell of 0.85 nm² by 22.5 Å, with a dipole correction. Its k-mesh is 2×2 shifted for structures and 3×3 shifted for energies, which are extrapolated from a Gaussian smearing of 0.2 eV. Each energy had a search for lower electronic states. rev-vdW-DF2's also tested for a magnet, and the other methods have spin only where it found one. Wavenumbers are with the slab held still, so by the reduced mass the stretch of a bond to one of its atoms is too low, by up to about half where that atom is much the lighter. Reactants and products are each at their lowest found, and apart, from runs that aren't among those timed here. Atoms count as bonded within 1.22 times the sum of their covalent radii plus 0.1 Å, and hollows of different stacking aren't told apart.", "search": "The learned potential PET-MAD began 18 scans and 40 guesses with the bonds half made, and refined the lowest, which it also tried at 24 other places. Another learned potential climbed from 32 copies of the lowest tops. DFT tried 2 of the lowest paths, and a lower one may exist. Moves between sites and conformers are taken to be faster than the step. One calculator jumped between all these structures, which is the likely cause of any warning on its trajectory's energy.", "known_errors": ["Against 15 barriers of small molecules on Ru, Rh, Ir and NiAl, derived from measurements (three are those of functionals that match molecular beams, one of them RPBE), the mean absolute error was 0.41 eV (46% of the mean size) in rev-vdW-DF2, 0.50 (55%) in r²SCAN+rVV10, 0.35 (39%) in optB88-vdW and 0.16 (18%) in RPBE. On average rev-vdW-DF2 put the 7 from the gas 0.56 eV (77%) too low, the 5 splittings on the surface 0.29 eV (31%) too low and the 3 recombinations 0.28 eV (22%) too high. In rev-vdW-DF2, 29 differences between them of over 0.2 eV (0.87 on average) were 58% off, and 86% had the right sign. So rev-vdW-DF2 missed our pass mark (0.2 eV and 25%, with differences under 50% off and 85% right in sign). RPBE met it. Trends between faces are barely tested. No measured case had a halogen, a precursor or a large ligand, or was on Mo or a silicide.", "A random 162 steps were searched again on PET-MAD alone, about three times as hard and from another seed. In rev-vdW-DF2 its top was over 0.1 eV lower (about 14% of a typical barrier) in 24, and that much higher in 11. Only 10 of the lower ones were converged saddles that lead to the products, and those were at most 0.5 eV lower.", "As a test of the program alone, VASP made r²SCAN+rVV10 single points on the same structures for 1099 steps of smaller fragments without spin. Its barriers differed from our DFT code's by a mean 0.004 eV (0.6% of their mean size), and by at most 0.03."], "outcome": "The top is a saddle that was converged on DFT's forces, with a negative curvature along its mode. DFT relaxations from its two sides gave the structures before and after it. Those could stop at 0.05 eV/Å, so either may be a shelf and no true minimum.", "top_above_the_reactants_eV": {"rev-vdW-DF2": 0.87, "r²SCAN+rVV10": 0.99, "optB88-vdW": 0.98, "RPBE": 1.12, "range": "0.25 eV, 25% of their mean size (0.12 eV without RPBE)"}, "reaction_energy_eV": {"rev-vdW-DF2": 0.31, "r²SCAN+rVV10": 0.34, "optB88-vdW": 0.4, "RPBE": 0.58, "range": "0.27 eV, 66% of their mean size (0.09 eV without RPBE)", "signs": "agree"}, "rates": {"about": "By transition-state theory, at kT/h over the highest in free energy of the top and the two sides, with no tunnelling, diffusion or count of equivalent paths. Where two fragments meet, a constant is per site, and is to be multiplied by both coverages. The adsorbate's atoms vibrate harmonically on a rigid slab, with imaginary modes and those under 50 cm⁻¹ raised to that, which understates the entropy of what is loosely bound.", "°C": [200, 300, 400], "forward": {"rev-vdW-DF2_zero_point_change_to_the_top_eV": -0.2, "rev-vdW-DF2_prefactor_over_the_top_at_300_°C_per_s": "3.9e+12", "log10_rate_constant_per_s": {"rev-vdW-DF2": [5.4, 6.7, 7.7], "r²SCAN+rVV10": [4.1, 5.6, 6.7], "optB88-vdW": [4.2, 5.8, 6.9], "RPBE": [2.7, 4.5, 5.8], "range": [2.7, 2.2, 1.9], "range_without_RPBE": [1.3, 1.1, 1.0]}}, "backward": {"rev-vdW-DF2_zero_point_change_to_the_top_eV": -0.02, "rev-vdW-DF2_prefactor_over_the_top_at_300_°C_per_s": "1.3e+13", "log10_rate_constant_per_s": {"rev-vdW-DF2": [7.3, 8.4, 9.1], "r²SCAN+rVV10": [6.4, 7.6, 8.5], "optB88-vdW": [7.2, 8.3, 9.1], "RPBE": [7.6, 8.6, 9.3], "range": [1.2, 1.0, 0.8], "range_without_RPBE": [0.9, 0.8, 0.6]}}}, "in_rev-vdW-DF2": {"apart": {"CH3CH(CH3)O*": "O to 3 Co", "CH3C(CH3)O*": "C to 1 Co; O to 3 Co", "H*": "H to 3 Co"}, "along_the_path": {"before": {"eV_against_the_top_on_the_structures_mesh": -0.74, "parting_C5–H6_Å": 1.1, "bonded": "O to 3 Co"}, "top": {"eV_against_the_top_on_the_structures_mesh": 0.0, "parting_C5–H6_Å": 1.57, "bonded": "C to 1 Co; H to 1 Co; O to 3 Co"}, "after": {"eV_against_the_top_on_the_structures_mesh": -0.36, "parting_C5–H6_Å": 2.33, "bonded": "C to 1 Co; H to 3 Co; O to 3 Co"}}, "at_the_top": {"bonds_to_the_slab_Å": {"C5–Co(s)": [2.14], "H6–Co(s)": [1.58], "O11–Co(s)": [2.03, 2.03, 2.12]}, "own_bonds_Å": {"C1–C5": 1.51, "C5–C7": 1.51, "C5–O11": 1.39}, "bader_charge_e": -0.58, "bader_charges_e": {"C1": 0.02, "C5": 0.45, "C7": 0.02, "O11": -1.07}, "work_function_eV": {"clean": 5.21, "with_it": 4.21}, "d_band_centre_of_the_bonded_atoms_when_clean_eV": -1.39, "moment_of_the_cell_μB": {"clean": 106.89, "with_it": 106.42}, "largest_move_of_a_slab_atom_Å": 0.13, "wavenumbers_cm-1": "888i 76 115 122 188 219 223 232 290 392 487 499 564 777 905 944 968 1056 1163 1187 1345 1357 1392 1408 1413 1424 1715 2894 2899 2961 2964 3017 3022", "structure_Å": "C1 0.00 0.00 3.00; H2 -0.64 -0.33 3.83; H3 -0.58 0.69 2.37; H4 0.86 0.54 3.40; C5 0.44 -1.21 2.21; H6 1.61 -0.57 1.39; C7 1.25 -2.22 3.01; H8 0.63 -2.60 3.84; H9 1.54 -3.08 2.38; H10 2.16 -1.76 3.41; O11 -0.60 -1.80 1.51; Co(s) 0.79 -1.01 0.11; Co(s) -1.78 -1.01 0.06; Co(s) -0.50 -3.23 0.06"}}, "run_times": ["a search for a fragment's poses with the learned potential PET-MAD (75 atoms): 492 s on 16 vCPUs (AMD EPYC).", "a search for a step's saddles with the learned potential PET-MAD (75 atoms): 1,280 s on 16 vCPUs (AMD EPYC).", "rev-vdW-DF2 search for a saddle and its ends in our DFT code, with the learned potential PET-MAD choosing the steps, 2 runs (75 atoms): 173 to 1,579 s each on 16 vCPUs (AMD EPYC, Intel Xeon).", "rev-vdW-DF2 relaxation of a slab in our DFT code (64 atoms): 82 s on 16 vCPUs (Intel Xeon).", "rev-vdW-DF2 single point on a slab in our DFT code, with a search for lower electronic states, 3 runs (64 to 75 atoms): 138 to 294 s each on 16 vCPUs (AMD EPYC, Intel Xeon).", "r²SCAN+rVV10 single point on a slab in our DFT code, with a search for lower electronic states, 2 runs (64 to 75 atoms): 241 to 327 s each on 16 vCPUs (AMD EPYC).", "optB88-vdW single point on a slab in our DFT code, with a search for lower electronic states, 2 runs (64 to 75 atoms): 277 to 406 s each on 16 vCPUs (Intel Xeon).", "RPBE single point on a slab in our DFT code, with a search for lower electronic states, 2 runs (64 to 75 atoms): 124 to 204 s each on 16 vCPUs (AMD EPYC).", "searches for saddles and their ends with a learned potential, and not DFT (75 atoms): 20 s on one shared H100.", "rev-vdW-DF2 force constants of an adsorbate by finite differences in our DFT code, 2 runs (75 atoms): 957 to 1,219 s each on 16 vCPUs (Intel Xeon)."]}